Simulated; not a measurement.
{"film": "amorphous In–Ga–Zn oxide (In:Ga:Zn = 10:1:1)", "defect": "an oxygen vacancy", "method": "Plane-wave PAW DFT in VASP 6.6.1, with the potentials In_d, Ga_d_GW, Zn, O and H, at 450 eV, in a periodic amorphous cell of about 72 metal atoms, made self-consistent at the one k-point (¼, ¼, ¼). Each run begins with a rough one in PBEsol, which in a charged cell gives a BRMIX warning, as it starts from neutral atoms. Every run is a single point at a structure that r²SCAN relaxed in our DFT code, in a cell that a learned potential had quenched. A defect's structure is a minimum from a search about one site. It needn't be the lowest there, nor its charge the stable one. The cell has one defect for about 100 O, and a uniform background cancels any charge. Its O are matched to the perfect film's by the least movement, which also names any vacant site, and a distance from the defect is from the nearest of that site and its H. r²SCAN and LAK are meta-GGAs, and HSE06 is a screened hybrid. A quadrupole coupling, as NMR sees it, is C_Q = eQV_zz/h, where V_zz is the largest principal value in size of the electric field gradient at the nucleus, with the atoms at rest and no spin. η is that tensor's asymmetry, from 0 to 1, and near 1 the sign of C_Q means little. Q is 2.85783 for ²H, −25.58 for ¹⁷O, 772 for ¹¹⁵In, 107 for ⁷¹Ga and 122 for ⁶⁷Zn, in mb (Pyykkö, Mol. Phys. 116, 1328, 2018), the last good to 8%. The cores are frozen, so their polarisation is left out. The atoms described are any H, any hydroxyl's O, the nearest metal to any H on metal and, where electrons are trapped, the nearby metal or pair of metals whose spheres gain most s electrons in r²SCAN. Beside an H, those must also match the metals that hold the electrons in our DFT code. If that leaves no O or no metal, the most changed one is added, which is that within 4 Å whose 1s level the defect moves most, up or down. In, Ga and Zn count as bonded to O within 2.65, 2.35 and 2.5 Å, and to H within 2.45, 2.2 and 2.25, and H to O within 1.3.", "film's_making": "The film is modelled by 7 cubic, periodic and stoichiometric cells of 177 atoms, with no surface and no hydrogen of their own. A learned potential cooled each from a melt, at 30 K/ps from 1,900 to 700 K, at no pressure. Most compositions were cooled more slowly, but those like this one then tend to crystallise. 1 more of this film's cells was dropped for beginning to crystallise. r²SCAN relaxed the cells to zero pressure, though a cube keeps a shear stress of about 1 GPa, and aged them: it put a vacancy (neutral, and +2) or a proton at each O, or a hydride beside each metal atom, relaxed, undid that and relaxed again, and kept any form that was over 0.04 eV lower with no O–O or metal–metal bond. A wider search can still find lower ones. A sputtered or ALD film isn't made so, and its structure may differ.", "known_errors": "Against PySCF's r²SCAN with all electrons in 11 small molecules, the gradients at In, Ga and Zn were on average 10 to 12% too small with the usual potentials, and 2 to 4% with semicore ones, which free the next s and p shells. With either they were about 4% too small at O, and 3% too large at H. In four cells of amorphous InGaZnO₄, semicore potentials raised In's by 10%, Ga's by 9% and Zn's by 4%. No value here is corrected for that. In five defects' cells with the usual potentials, a cutoff of 600 eV or four k-points moved an element's in r²SCAN by under 1% on average. No larger cell was tried, and no second code has repeated a film.", "lab_check": "Against seven measured couplings of Zn, Ga and O in crystalline oxides and hydroxides, r²SCAN's median miss was 20%, which misses our bar of 15%, LAK's 20% and HSE06's 18%. r²SCAN's were 20 to 26% too small at three Ga, 43% at the one Zn, and up to 17% too large at three O. With semicore potentials, which we tried afterwards, its median miss was 18%. We found none at In or H, or in a film.", "series": "Quadrupole couplings: oxygen vacancies in amorphous In–Ga–Zn oxide (In:Ga:Zn = 10:1:1)", "cell": {"name": "cell 3, site 85", "atoms_with_no_defect": "In60 Ga6 Zn6 O105", "side_Å": 13.24, "film's_density_g/cm³": 6.57}, "charge": "0", "metals_about_the_vacant_site_in_the_perfect_film": "In3", "atoms_within_4_Å_of_the_defect_or_described_below,_by_their_numbers_in_this_cell,_xyz_in_Å": "the vacant site: 0.00 0.00 0.00; In 28: 1.07 0.63 0.89; In 18: -0.86 1.15 -1.18; O 105: 0.32 -0.82 2.29; In 3: 0.69 -1.87 -1.73; O 132: 0.04 -0.20 -2.79; O 175: -2.60 -1.18 0.43; In 5: -1.85 -0.51 2.28; O 152: 1.78 -2.43 -0.04; O 88: -1.62 2.83 -0.17; O 118: 0.53 2.44 -2.13; O 94: 0.92 2.53 1.89; O 79: 3.13 0.16 1.03; O 171: -2.54 0.36 -2.26; O 114: -1.31 -2.52 -1.96; O 96: 2.64 -0.92 -2.08; In 14: 1.02 -2.83 1.85; In 41: 1.85 0.77 -3.30; Zn 71: -3.75 -0.48 -0.99", "about_this_form": ["The perfect film here is a lower form of the cell, to which the search for this defect led."], "nuclei": [{"nucleus": "¹⁷O of atom 105", "is": "the most changed O within 4 Å", "neighbours_(and_how_many_O_each_metal_has)": "In at 2.15 Å (3 O), In at 2.17 Å (5 O), In at 2.19 Å (5 O), In at 2.37 Å (6 O)", "from_the_defect_Å": 2.45, "in_the_perfect_film": "In at 2.13 Å (5 O), In at 2.14 Å (5 O), In at 2.16 Å (5 O), In at 2.22 Å (6 O)", "moved_from_there_Å": 0.34, "in_the_perfect_film_in_r²SCAN": {"C_Q_MHz": 1.87, "η": 0.63}, "C_Q_MHz": {"r²SCAN": 1.69, "LAK": 1.63, "HSE06": 1.74}, "η": {"r²SCAN": 0.38, "LAK": 0.3, "HSE06": 0.41}}, {"nucleus": "¹¹⁵In of atom 28", "is": "a metal with a share of the trapped electrons", "neighbours": "O at 2.12, 2.15 and 2.16 Å; nearest metal In at 2.87 Å", "from_the_defect_Å": 1.53, "in_the_perfect_film": "O at 2.06, 2.10, 2.13, 2.13 and 2.25 Å; nearest metal In at 3.19 Å", "moved_from_there_Å": 0.7, "s_electrons_gained_in_r²SCAN": 0.16, "in_the_perfect_film_in_r²SCAN": {"C_Q_MHz": -100, "η": 0.23}, "C_Q_MHz": {"r²SCAN": -213, "LAK": -232, "HSE06": -229}, "η": {"r²SCAN": 0.33, "LAK": 0.28, "HSE06": 0.32}}, {"nucleus": "¹¹⁵In of atom 18", "is": "a metal with a share of the trapped electrons", "neighbours": "O at 2.10, 2.12, 2.15 and 2.28 Å; nearest metal In at 2.87 Å", "from_the_defect_Å": 1.85, "in_the_perfect_film": "O at 2.06, 2.07, 2.10, 2.18 and 2.27 Å; nearest metal In at 3.25 Å", "moved_from_there_Å": 0.23, "s_electrons_gained_in_r²SCAN": 0.06, "in_the_perfect_film_in_r²SCAN": {"C_Q_MHz": -113, "η": 0.58}, "C_Q_MHz": {"r²SCAN": 118, "LAK": 113, "HSE06": 125}, "η": {"r²SCAN": 0.59, "LAK": 0.51, "HSE06": 0.55}}], "other_atoms_within_4_Å": {"columns": "the atom (and its neighbours), its distance from the defect in Å, C_Q in MHz in the perfect film in r²SCAN, the same here in r²SCAN, LAK and HSE06, and η here in r²SCAN", "rows": ["In 3 (5 O, was 6 O) 2.64 -175 253 249 265 0.78", "O 132 (In4) 2.80 -1.41 1.38 1.31 1.50 0.89", "O 175 (In2Zn) 2.89 5.91 5.50 5.16 5.76 0.47", "In 5 (5 O) 2.98 265 232 229 246 0.32", "O 152 (In3Zn) 3.01 -1.64 -1.84 -1.86 -1.84 0.68", "O 88 (In3) 3.26 5.45 5.40 4.94 5.68 0.47", "O 118 (In4) 3.28 3.32 3.19 2.98 3.32 0.21", "O 94 (In4) 3.29 3.00 -1.85 -1.73 -1.92 0.79", "O 79 (In3Zn) 3.30 -2.32 -2.68 -2.48 -2.83 0.40", "O 171 (In3Zn) 3.42 3.01 2.28 2.20 2.32 0.55", "O 114 (In3) 3.45 5.55 5.07 4.76 5.28 0.34", "O 96 (In4) 3.49 -2.48 2.33 2.22 2.42 0.62", "In 14 (5 O) 3.53 -225 -268 -267 -285 0.25", "In 41 (6 O) 3.86 147 -147 -147 -155 0.76", "Zn 71 (4 O) 3.91 17.0 19.4 19.8 19.7 0.21"]}, "run_times": ["r²SCAN ground state, with core levels and field gradients, in VASP, 2 runs (176 to 177 atoms): 648 to 953 s each on 16 vCPUs (Intel Xeon).", "LAK ground state, with core levels and field gradients, in VASP (176 atoms): 871 s on 16 vCPUs (Intel Xeon).", "HSE06 ground state, with core levels and field gradients, in VASP (176 atoms): 3,383 s on 16 vCPUs (AMD EPYC)."]}